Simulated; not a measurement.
{"formula": "Pd2Au3Sn2", "space_group": "C2/m", "property": "electric field gradients and quadrupole couplings", "method": {"name": "r²SCAN", "program": "our DFT code", "known_error": "These runs use's own PAW data, which differ from the ground state's."}, "notes": ["The gradients are for atoms at rest. Vzz is the tensor's principal value of largest size. A coupling is the size of eQVzz/h, for the isotope's tabulated quadrupole moment Q (Stone, IAEA, INDC(NDS)-0833, 2021). A site's number counts its element's sites in the structure's order.", "Spin–orbit coupling is left out, which can move the gradients at and beside Au and Sn. In our tests it moved some heavy elements' by next to nothing, and Bi's in Bi₂Se₃ by over half."], "caution": "Some of these results are doubtful; see the notes after them.", "values": {"sites": {"Pd": {"Vzz_1e21_V_per_m2": -3.9, "asymmetry": 0.1, "isotope": "105Pd", "quadrupole_coupling_size_MHz": 62.2, "highest_NQR_line_MHz": 18.6}, "Au1": {"Vzz_1e21_V_per_m2": -19.4, "asymmetry": 0.06, "Vzz_axis": "along a", "isotope": "197Au", "quadrupole_coupling_size_MHz": 256, "highest_NQR_line_MHz": 128}, "Au2": {"Vzz_1e21_V_per_m2": -9.27, "asymmetry": 0.69, "Vzz_axis": "at 26° to its shortest bond (to Au)", "isotope": "197Au", "quadrupole_coupling_size_MHz": 123, "highest_NQR_line_MHz": 66.0}, "Sn": {"Vzz_1e21_V_per_m2": -13.0, "asymmetry": 0.22}}}, "structure": {"cell": {"a": 9.255, "b": 3.587, "c": 7.725, "beta": 92.83}, "sites": [["Pd", "4i", 0.1446, 0, 0.5808], ["Au", "2a", 0, 0, 0], ["Au", "4i", 0.2902, 0, 0.1396], ["Sn", "4i", 0.427, 0, 0.6877]], "relaxed_in": "r²SCAN", "starting_structure": "a calculated one from the Alexandria database"}, "ground_state": {"method": "r²SCAN", "program": "our DFT code", "energy_above_hull_meV_per_atom": 64, "magnetic_order": "none"}, "notes_on_the_results": {"notes": ["By Löwdin's projections in our DFT code, Au1's d orbitals hold 9.73 electrons, and dxy + dx²−y² − (dxz + dyz)/2 − dz² is −0.01, with z along the axis of Vzz; Au2's d orbitals hold 9.72 electrons, and dxy + dx²−y² − (dxz + dyz)/2 − dz² is +0.01, with z along the axis of Vzz. These counts move charge from anions to cations, so they compare only between sites with like neighbours, and to about 0.03 electron. A positive imbalance makes Vzz more positive, but uneven p orbitals, which aren't counted, often outweigh it.", "The gradient at Pd is what is left of large parts that cancel. In our repeats of gradients over 0.3 × 10²¹ V/m² that passed our other checks, our DFT code's and VASP's sizes differed by over a quarter at 3 of 36 sites of Pd.", "The gradient at Au1 and Au2 is less sure than the known error says. Those of linear gold(I) were 11 to 38% too small, and those of square-planar gold(III) up to 1.9 mm/s off, most of all where the measured one is near zero.", "At Pd and Sn, a coarser mesh of k-points may change the gradient by up to a quarter, or by 0.04 × 10²¹ V/m² where it is small."]}, "run_times": {"this_property": ["Our DFT code, r²SCAN single point with electric field gradients (7 atoms, 3,402 k-points): 52 s on 16 vCPUs (Intel Xeon).", "Our DFT code, r²SCAN single point with electric field gradients on a coarser k-mesh as a check (7 atoms, 1,512 k-points): 76 s on 4 vCPUs (Intel Xeon).", "Our DFT code, r²SCAN single point (7 atoms, 800 k-points): 15 s on 16 vCPUs (AMD EPYC).", "Together these used 23 vCPU-minutes."]}}